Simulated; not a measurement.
{"formula": "Cu2ZnSnSe3S", "space_group": "Cm", "property": "optical response and colour of a metal", "method": {"name": "r²SCAN", "program": "dft", "known_error": "In our tests on 21 metals, its reflectance near 633 nm missed the measured one by 4 percentage points in the median, but by 19 to 28 in copper, TiN and AuAl₂, and in an earlier test by 38 in VN."}, "notes": ["The spectrum is that of independent particles, without local fields or spin–orbit coupling. The free electrons' damping isn't calculated, but taken as 0.1 eV. The transitions between bands are smeared by 0.1 eV, and their lifetimes, which would smooth peaks and dips, are left out.", "A reflectance is a flat surface's at normal incidence, and the colour is that of its mirror reflection in daylight. They and ε are means over polarisations. The film is free-standing and has that mean ε, and the sunlight is AM1.5G. The sphere is far smaller than the wavelength, and a value for a range is a mean over photon energy. The dip is the lowest clear local minimum from 390 to 750 nm, and its place is only rough.", "r²SCAN puts the filled d bands of Cu too high, so any transitions from them begin too low, in a true metal by some tenths of an eV.", "The remaining notes are on the crystal's structure and ground state.", "r²SCAN puts Cu's and Ag's filled d levels too high, so such a compound's gap is typically 0.6 to 1.1 eV too narrow, and can close."], "caution": "Some of these results are doubtful; see the notes after them.", "structure": {"cell": {"a": 7.919, "b": 7.966, "c": 6.894, "beta": 125.12}, "sites": [["Cu", "4b", 0, 0.2357, 0], ["Zn", "2a", -0.0032, 0, 0.4789], ["Sn", "2a", 0.4885, 0, 0.4852], ["Se", "2a", 0.615, 0, 0.2141], ["Se", "4b", 0.1282, 0.24, 0.7553], ["S", "2a", 0.1062, 0, 0.2249]], "relaxed_in": "r²SCAN", "starting_structure": "a calculated one from the Materials Project"}, "values": {"unscreened_plasma_energy_of_free_electrons_eV": null, "polarisation_of_plasmon_and_onset": "none, as they are those of the mean ε", "lowest_plasmon_eV": null, "interband_onset_eV": null, "reflectance_percent": {"450 nm": 24, "550 nm": 26, "633 nm": 25, "650 nm": 25}, "permittivity_at_633_nm": {"ε1": 7.0, "ε2": 3.7}, "dip_in_reflectance": {"wavelength_nm": 460, "reflectance_percent": 24}, "interband_ε2": {"0.5 eV": 3.2, "0.75 eV": 3.2, "1 eV": 3.9, "1.25 eV": 6.0, "1.5 eV": 5.8, "2 eV": 3.6, "3 eV": 3.4, "5 eV": 6.5}, "colour_CIELAB": {"L*": 58, "a*": -3, "b*": 2, "C*": 4}, "sunlight_absorbed_by_an_opaque_piece_percent": 72, "daylight_through_a_10_nm_film_percent": 62, "width_of_hyperbolic_range_eV": 0.0, "absorption_of_a_small_sphere_in_water_um2_per_um3": {"400 to 700 nm": 7.5, "700 to 1350 nm": 4.1}, "mean_interband_ε2_from_800_to_2500_nm": 4.4}, "ground_state": {"method": "r²SCAN", "program": "dft", "energy_above_hull_meV_per_atom": 20, "magnetic_order": "none"}, "notes_on_the_results": {"notes": ["In this method it is a semimetal, whose few free carriers depend on how the Fermi level is smeared. Their plasma energy comes out under 0.1 eV, which is too rough to count as a value, and the plasmon gets none either.", "Up to 8 eV, the mean ε₂ of the transitions between bands has local peaks of 6.1 at 1.4 eV, 4.7 at 2.5 eV, 10 at 4.1 eV and 9.0 at 6.5 eV. It is already over 1 at 0.3 eV, the lowest energy that is looked at, so no onset is given.", "At 633 nm, depending on the polarisation, the reflectance runs from 22 to 28%, a contrast of 6 points.", "Between 0.5 and 5 eV, a small sphere of it in water absorbs with its most prominent peak at 2.60 eV, where its cross-section for each volume is 9.9 μm² per μm³ and ε is 5.7 + 5.0i for the polarisation that absorbs most. By 5 eV that cross-section has risen further, to 32. The sphere's plasmon needs ε₁ near −3.5 and a small ε₂.", "From 6.60 eV to 7.03 eV, ε₁ is negative for one polarisation and positive for another. But to count as hyperbolic it has to be larger in size than ε₂ in both, and no such range is 0.05 eV wide. Within that stretch it comes nearest at 6.91 eV, where ε is −0.92 + 7.7i at 20° from a and 1.1 + 8.9i at 55° from c."]}, "run_times": {"this_property": ["r²SCAN single point with independent-particle optics (8 atoms, 392 k-points, 51 empty bands): 26 min on 4 vCPUs (AMD EPYC)."]}}